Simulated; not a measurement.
{"material": "amorphous SiO₂/largely crystalline HfO₂ with an oxide layer of 50% Lu and 50% Nb", "family": "dipole layers between amorphous silica and largely crystalline hafnia", "design": {"dopant": "Nb", "codopant": "Lu", "share": 50}, "added_cations_1e14_per_cm2": {"Lu": 3.63, "Nb": 3.63}, "method": "Learned potentials made this structure. NEP89 quenched the two films, and PET-MAD relaxed them, and then, with every mass set to 25 u, melted the middle of the stack at 5000 K, held it at 3200 K for 4.5 ps, cooled it to 1400 K in 9 ps and then to 100 K, and relaxed it. r²SCAN at 500 eV (PAW, Γ point, dipole correction) then relaxed it for up to 12 steps, towards 0.12 eV/Å. Atoms tagged 0 stayed where the potentials put them, and those tagged 2 moved as one body. The undoped stacks' and crystalline oxides' values were calculated beforehand in the DFT code, with the same PAW files. A threshold shift is the vacuum step of a blank, which is the same stack with a layer of HfO₂, less this stack's.", "check_against_measurements": "This method missed its check: for six elements, differences between mean shifts were 0.32 V off, where 0.25 was allowed and predicting no change gives 0.44. That supports a large change's direction, and not its size. The other quantities are unchecked. No measured shift was compared for Lu. No measured shift was compared for Nb.", "limits": "There is no silicon channel, gate metal or fixed charge, and the layer was put at the interface by hand. The potentials have no explicit long-range electrostatics. PET-MAD's energies favour large dipoles more than r²SCAN's do, so it probably exaggerates differences between layers. The slab's free faces can set its gap. The melt's height is fixed by an assumed volume for each oxide, which the added thickness mostly repeats.", "note": "This is one small glass. Its step scatters from glass to glass by 0.6 to 1.2 V, depending on the layer, so only the mean of many is a prediction. A state's shares are as the DFT code divides it among the atoms, and another division would give other shares.", "zero_of_the_shifts": "The blank only adds HfO₂ to HfO₂, which should shift nothing, yet its vacuum step lies 0.26 ± 0.05 V from that of the stack with no layer, for an unknown cause. So the zero of these shifts is unsure by about that much, and those from the blank were mostly more negative than the measured ones.", "threshold_shift_of_all_cells_V": {"mean": 0.104, "standard_error": 0.074, "cells": 128, "mean_from_the_stack_with_no_layer": 0.369}, "r2SCAN": {"vacuum_step_hafnia_less_silica_eV": -1.804, "slab_gap_eV": 2.413, "highest_filled_state_shares": {"O": 0.91, "Si": 0.04, "Hf": 0.0, "Nb": 0.0, "Lu": 0.05}, "lowest_empty_state_shares": {"O": 0.31, "Si": 0.0, "Hf": 0.04, "Nb": 0.64, "Lu": 0.01}, "threshold_shift_V": -0.123, "largest_force_left_eV_per_angstrom": 0.087, "dopants": {"Lu": {"effective_coordination_number": 4.83, "oxygen_bond_angstrom": 2.179, "share_of_its_oxygens_on_Si": 0.52, "share_of_its_oxygens_on_Hf": 0.48}, "Nb": {"effective_coordination_number": 4.37, "oxygen_bond_angstrom": 1.914, "share_of_its_oxygens_on_Si": 0.18, "share_of_its_oxygens_on_Hf": 0.59}}, "Si_O_Si_bridges": 42, "oxygens_on_one_Si": 12, "O_O_bonds": 0}, "structure_from_the_learned_potentials": {"cell_angstrom": [10.5, 10.5, 29.0], "elements": "O O O O Si O O Si Si Si O O Si O O O O Si Si O O O O O Si Si O Si O O O O O Si Si Si O Si Si Si Si O O O O O O Si O O O O O O O O O O Si Si Si O O Si O O Si O O O Si O O O O O Hf O O Hf O O O O Hf O O O O O O O Hf O Hf O Hf O O Hf O O Hf Hf Hf Hf O Hf Hf O O Hf O O Hf O O O O O O Hf Hf O Hf O O O O O Hf Hf Hf O O Hf O Hf O O Hf O O O Nb O O O O O O Nb O O Lu Nb O Nb Lu O O Lu O Lu O O O O", "tags": "101101000001100010010001011001010111111110001101100101011110111010010001211112222122122111112211122211121112211212122121211121121212222212211222111111111111111111111111", "positions_angstrom": [[2.933, 6.766, 9.466], [8.428, 9.501, 7.321], [1.588, 2.512, 9.309], [3.228, 2.518, 14.133], [6.46, 1.243, 5.845], [0.513, 0.167, 18.65], [7.334, 5.438, 5.562], [0.918, 10.482, 6.359], [5.293, 10.36, 8.09], [8.407, 6.592, 6.02], [3.147, 2.494, 5.928], [7.642, 5.16, 14.613], [6.89, 9.976, 10.428], [2.041, 4.934, 5.898], [6.105, 4.55, 7.812], [6.341, 0.931, 7.437], [5.426, 10.362, 9.712], [0.314, 2.493, 8.172], [7.405, 8.448, 8.017], [2.397, 9.456, 9.833], [0.814, 1.424, 7.082], [8.409, 8.034, 5.19], [5.873, 8.886, 7.628], [4.982, 5.254, 10.11], [0.693, 5.272, 6.766], [4.069, 6.59, 10.584], [8.534, 1.064, 12.927], [3.574, 0.929, 5.973], [9.287, 2.164, 8.565], [7.602, 3.454, 11.967], [3.861, 0.274, 7.449], [5.029, 7.815, 10.802], [2.281, 0.068, 5.461], [0.951, 9.382, 9.206], [2.492, 2.515, 15.577], [3.328, 3.77, 13.05], [5.171, 2.192, 17.201], [1.32, 6.615, 9.535], [9.344, 1.216, 9.907], [7.166, 0.291, 13.353], [1.647, 5.932, 12.359], [7.872, 6.982, 7.512], [10.147, 10.115, 5.41], [5.003, 0.852, 5.175], [9.729, 3.412, 13.438], [0.381, 7.926, 9.686], [0.218, 3.897, 7.431], [8.866, 2.551, 12.35], [4.495, 2.741, 9.633], [9.927, 5.966, 5.995], [1.153, 6.205, 7.994], [10.352, 5.052, 15.306], [7.592, 0.254, 5.184], [3.13, 6.499, 11.967], [3.555, 4.084, 7.939], [7.844, 0.723, 10.152], [6.257, 1.387, 14.071], [8.963, 2.796, 15.959], [2.958, 2.418, 10.324], [6.264, 4.364, 6.18], [10.085, 3.447, 15.016], [10.382, 0.009, 9.719], [0.949, 5.707, 10.877], [4.898, 4.13, 8.852], [9.814, 2.215, 11.087], [6.743, 2.852, 5.73], [3.355, 4.049, 6.313], [2.843, 3.559, 11.505], [0.94, 9.397, 7.563], [4.732, 4.597, 5.624], [8.635, 9.6, 5.712], [7.502, 8.694, 9.64], [4.232, 9.438, 22.01], [8.233, 6.621, 12.679], [1.979, 9.546, 15.038], [7.723, 2.786, 18.094], [9.231, 1.533, 17.774], [7.0, 0.691, 23.769], [1.703, 9.436, 21.804], [0.46, 2.438, 23.392], [7.0, 7.694, 23.781], [8.086, 8.905, 17.931], [7.0, 4.186, 23.776], [4.557, 4.192, 23.818], [4.188, 0.732, 18.142], [4.557, 7.686, 23.821], [4.236, 2.44, 22.005], [8.199, 7.584, 20.099], [5.852, 4.399, 16.208], [5.591, 0.769, 19.632], [5.501, 9.332, 18.027], [3.32, 2.57, 18.654], [5.705, 2.438, 23.398], [9.479, 9.437, 22.012], [6.837, 5.856, 19.684], [3.947, 8.795, 13.243], [6.942, 9.379, 16.191], [4.558, 0.69, 23.821], [6.952, 5.946, 21.82], [5.704, 9.438, 23.402], [3.322, 7.302, 16.115], [2.938, 7.69, 20.047], [6.791, 2.487, 19.743], [0.455, 5.938, 23.394], [1.66, 2.394, 19.678], [1.626, 9.4, 19.716], [2.246, 4.227, 20.236], [3.117, 7.688, 22.289], [5.7, 5.939, 23.402], [0.355, 7.794, 19.805], [2.078, 4.802, 13.496], [8.364, 7.69, 22.303], [8.686, 7.32, 15.653], [6.95, 9.44, 21.816], [1.625, 6.039, 19.664], [4.234, 5.94, 22.002], [9.813, 4.192, 23.823], [10.149, 0.414, 16.23], [1.754, 7.691, 23.768], [5.511, 4.11, 19.541], [9.48, 5.942, 22.008], [4.471, 4.12, 17.756], [6.894, 9.432, 19.589], [2.77, 0.602, 20.138], [3.12, 4.189, 22.286], [5.545, 6.083, 17.93], [3.058, 5.828, 18.23], [1.707, 2.441, 21.804], [2.884, 9.429, 18.041], [1.754, 4.185, 23.761], [4.278, 7.653, 18.385], [3.122, 0.688, 22.287], [8.368, 4.19, 22.301], [9.814, 0.69, 23.821], [9.483, 2.442, 22.009], [0.459, 9.436, 23.393], [0.396, 5.85, 18.099], [8.371, 0.689, 22.298], [1.754, 0.686, 23.757], [7.993, 4.25, 20.275], [9.492, 7.447, 18.307], [1.704, 5.945, 21.808], [9.811, 7.686, 23.825], [6.956, 2.444, 21.814], [9.282, 6.416, 14.116], [0.099, 2.749, 18.587], [2.89, 3.942, 16.337], [5.645, 7.663, 19.891], [0.92, 2.637, 15.325], [3.166, 1.091, 11.148], [8.168, 0.694, 19.951], [1.128, 10.034, 16.664], [4.783, 4.419, 13.163], [6.031, 7.46, 15.742], [3.862, 9.665, 11.245], [6.949, 5.974, 16.268], [0.466, 8.327, 17.085], [3.728, 8.823, 14.998], [1.73, 5.802, 16.354], [4.944, 9.996, 15.746], [0.55, 6.776, 13.296], [6.606, 5.091, 12.535], [8.039, 5.994, 17.92], [6.786, 2.418, 15.8], [7.54, 9.564, 14.335], [6.495, 10.041, 11.997], [2.625, 1.172, 16.534], [7.515, 0.644, 16.787]]}, "structure_after_r2SCAN": {"cell_angstrom": [10.5, 10.5, 29.0], "elements": "O O O O Si O O Si Si Si O O Si O O O O Si Si O O O O O Si Si O Si O O O O O Si Si Si O Si Si Si Si O O O O O O Si O O O O O O O O O O Si Si Si O O Si O O Si O O O Si O O O O O Hf O O Hf O O O O Hf O O O O O O O Hf O Hf O Hf O O Hf O O Hf Hf Hf Hf O Hf Hf O O Hf O O Hf O O O O O O Hf Hf O Hf O O O O O Hf Hf Hf O O Hf O Hf O O Hf O O O Nb O O O O O O Nb O O Lu Nb O Nb Lu O O Lu O Lu O O O O", "tags": "101101000001100010010001011001010111111110001101100101011110111010010001211112222122122111112211122211121112211212122121211121121212222212211222111111111111111111111111", "positions_angstrom": [[2.881, 6.762, 9.468], [8.428, 9.501, 7.321], [1.577, 2.499, 9.299], [3.037, 2.544, 14.06], [6.46, 1.243, 5.845], [-0.068, -0.058, 18.288], [7.334, 5.438, 5.562], [0.918, 10.482, 6.359], [5.293, 10.36, 8.09], [8.407, 6.592, 6.02], [3.147, 2.494, 5.928], [7.256, 5.096, 14.511], [6.886, 9.948, 10.4], [2.041, 4.934, 5.898], [6.105, 4.55, 7.812], [6.341, 0.931, 7.437], [5.422, 10.34, 9.7], [0.314, 2.493, 8.172], [7.405, 8.448, 8.017], [2.419, 9.457, 9.806], [0.814, 1.424, 7.082], [8.409, 8.034, 5.19], [5.873, 8.886, 7.628], [4.908, 5.241, 10.148], [0.693, 5.272, 6.766], [3.926, 6.578, 10.648], [8.277, 1.253, 12.907], [3.574, 0.929, 5.973], [9.287, 2.164, 8.565], [7.312, 3.481, 11.608], [3.861, 0.274, 7.449], [4.994, 7.691, 10.947], [2.281, 0.068, 5.461], [0.963, 9.4, 9.199], [2.065, 2.506, 15.357], [3.168, 3.79, 12.989], [4.728, 2.284, 16.792], [1.259, 6.625, 9.522], [9.342, 1.216, 9.895], [6.968, 0.358, 13.273], [1.413, 5.915, 12.314], [7.872, 6.982, 7.512], [10.147, 10.115, 5.41], [5.003, 0.852, 5.175], [9.27, 3.704, 13.262], [0.364, 7.961, 9.692], [0.218, 3.897, 7.431], [8.571, 2.675, 12.167], [4.504, 2.733, 9.623], [9.927, 5.966, 5.995], [1.153, 6.205, 7.994], [10.021, 4.974, 15.251], [7.592, 0.254, 5.184], [2.897, 6.539, 11.969], [3.555, 4.084, 7.939], [7.857, 0.672, 10.122], [5.91, 1.382, 13.874], [8.644, 2.725, 15.713], [2.946, 2.42, 10.288], [6.264, 4.364, 6.18], [9.755, 3.431, 14.798], [10.422, 0.041, 9.746], [0.808, 5.676, 10.8], [4.898, 4.13, 8.852], [9.697, 2.253, 11.088], [6.743, 2.852, 5.73], [3.355, 4.049, 6.313], [2.775, 3.588, 11.423], [0.94, 9.397, 7.563], [4.732, 4.597, 5.624], [8.635, 9.6, 5.712], [7.479, 8.643, 9.646], [3.637, 9.434, 21.823], [7.945, 6.545, 12.513], [1.717, 9.457, 14.836], [7.391, 2.762, 17.92], [8.848, 1.492, 17.439], [6.406, 0.687, 23.583], [1.108, 9.432, 21.617], [-0.134, 2.434, 23.206], [6.405, 7.69, 23.595], [7.704, 8.979, 17.721], [6.405, 4.183, 23.589], [3.962, 4.188, 23.632], [3.891, 0.694, 17.619], [3.962, 7.682, 23.634], [3.641, 2.436, 21.818], [7.66, 7.594, 19.882], [5.363, 4.497, 15.992], [5.128, 0.792, 19.25], [5.099, 9.243, 17.824], [2.962, 2.468, 18.41], [5.11, 2.434, 23.212], [8.884, 9.433, 21.826], [6.331, 5.87, 19.475], [3.852, 8.779, 13.19], [6.567, 9.456, 16.044], [3.963, 0.686, 23.634], [6.356, 5.943, 21.634], [5.109, 9.434, 23.215], [2.991, 7.29, 15.996], [2.388, 7.701, 19.878], [6.363, 2.474, 19.519], [-0.14, 5.934, 23.208], [1.312, 2.424, 19.455], [1.126, 9.408, 19.506], [1.876, 4.244, 20.03], [2.522, 7.684, 22.103], [5.105, 5.935, 23.215], [-0.159, 7.799, 19.545], [1.87, 4.769, 13.403], [7.769, 7.686, 22.116], [8.3, 7.221, 15.486], [6.355, 9.436, 21.63], [1.118, 6.04, 19.487], [3.639, 5.936, 21.815], [9.218, 4.188, 23.636], [9.739, 0.3, 15.875], [1.159, 7.687, 23.581], [5.07, 4.087, 19.242], [8.885, 5.938, 21.822], [3.979, 4.117, 17.518], [6.423, 9.413, 19.418], [2.097, 0.616, 20.024], [2.525, 4.185, 22.1], [5.071, 6.147, 17.713], [2.562, 5.852, 18.06], [1.112, 2.437, 21.617], [2.427, 9.434, 17.849], [1.159, 4.181, 23.574], [3.781, 7.655, 18.235], [2.527, 0.684, 22.1], [7.773, 4.186, 22.115], [9.218, 0.686, 23.635], [8.888, 2.438, 21.822], [-0.136, 9.432, 23.207], [-0.112, 5.79, 17.954], [7.776, 0.686, 22.112], [1.158, 0.682, 23.571], [7.476, 4.271, 20.087], [9.044, 7.429, 18.03], [1.109, 5.941, 21.621], [9.216, 7.682, 23.639], [6.361, 2.44, 21.628], [8.92, 6.261, 13.982], [-0.226, 2.603, 18.3], [2.311, 3.92, 16.195], [5.105, 7.65, 19.757], [0.557, 2.524, 14.811], [3.156, 1.113, 11.143], [7.612, 0.639, 19.888], [0.697, 9.927, 16.394], [4.607, 4.472, 13.126], [5.604, 7.58, 15.463], [3.873, 9.693, 11.228], [6.468, 6.053, 16.049], [0.107, 8.131, 16.718], [3.476, 8.792, 14.906], [1.265, 5.912, 16.211], [4.505, 10.164, 15.7], [0.242, 6.664, 13.238], [6.277, 5.16, 12.12], [7.545, 6.019, 17.711], [6.411, 2.596, 15.495], [7.347, 9.647, 14.267], [6.42, 10.022, 11.937], [2.128, 1.149, 16.296], [7.039, 0.751, 16.55]]}, "run_times": ["melt and quench of 2 cells with the learned potential PET-MAD, 64 runs (168 atoms): 2,389 to 7,216 s each on 4 vCPUs (AMD EPYC, Intel Xeon).", "r²SCAN relaxation, 128 runs (168 atoms): 129 to 948 s each on 16 vCPUs (AMD EPYC, Intel Xeon).", "HSE06 single point, 4 runs (168 atoms): 418 to 875 s each on 16 vCPUs (AMD EPYC, Intel Xeon)."]}